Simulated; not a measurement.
{"formula": "Sc2O3", "space_group": "C2/m", "property": "point defect", "of": {"defect": "C on O's site", "site": ["O", "2a", 0, 0, 0]}, "method": {"name": "DD-RSH-CAM supercell at one k-point, with the atoms held where r²SCAN left them after a search in PBEsol, and corrected for its size", "program": "VASP 6.6.1, with our DFT code for the band gap and the permittivities, and pydefect 0.10.1 for the correction", "known_error": "Four deep acceptors' levels were 0.4 to 1.2 eV deeper than measured."}, "notes": ["In our tests on nine oxides of Zn, Cd or main-group metals, DD-RSH-CAM's gap was always wider than the measured one, by 0.7 eV on average. So this gap may be too wide, and levels may lie nearer one edge or both than is given.", "The remaining notes are on the crystal's structure and ground state.", "The gap in r²SCAN is typically 20 to 30% too narrow, by our tests."], "caution": "Some of these results are doubtful; see the notes after them.", "structure": {"cell": {"a": 13.244, "b": 3.192, "c": 7.995, "beta": 100.61}, "sites": [["Sc", "4i", 0.1358, 0, 0.4867], ["Sc", "4i", 0.1917, 0, 0.1365], ["Sc", "4i", 0.4689, 0, 0.184], ["O", "2a", 0, 0, 0], ["O", "4i", 0.033, 0, 0.6586], ["O", "4i", 0.2907, 0, 0.3785], ["O", "4i", 0.3263, 0, 0.0349], ["O", "4i", 0.3741, 0, 0.7206]], "relaxed_in": "r²SCAN", "starting_structure": "a calculated one from the Open Quantum Materials Database"}, "values": {"host_band_gap_eV": 6.43, "stable_charges": [4, 2, 1, -1, -2], "further_charges_may_be_stable": true, "transition_levels": [{"charges": "+4/+2", "above_valence_band_eV": 2.75, "below_conduction_band_eV": 3.68}, {"charges": "+2/+1", "above_valence_band_eV": 3.4, "below_conduction_band_eV": 3.02}, {"charges": "+1/-1", "above_valence_band_eV": 3.48, "below_conduction_band_eV": 2.95}, {"charges": "-1/-2", "above_valence_band_eV": 3.86, "below_conduction_band_eV": 2.57}]}, "ground_state": {"method": "r²SCAN", "program": "our DFT code", "energy_above_hull_meV_per_atom": 66, "magnetic_order": "none"}, "notes_on_the_results": {"notes": ["Charges from +4 to −2 were calculated, in a supercell of 75 atoms whose images lie 9.5 Å apart. There, at one mean-value k-point, away from Γ, VASP relaxed 30 defect structures with PBEsol, and then, with r²SCAN, the best at each charge that the defect held. A relaxation stops, often at its first step in the second functional, once it is predicted to gain under 4 meV more in the first or 8 meV in the second, and that gain is counted. One that runs out of steps may have up to 50 meV left. The size correction (after Kumagai and Oba) uses a static permittivity of 22 to 26 by axis. Of three sites it is on the one that is lowest at a charge of −2, by 0.79 and 1.27 eV in PBEsol. Its other charges were started only there, and on another site its levels may differ. Of the five sites that O has, only three were calculated.", "VASP then ran DD-RSH-CAM on eight of the defect's structures and on the perfect cell, with the atoms held. Those are the states that were stable in r²SCAN or might become so, and the hybrid hasn't tested any other charge. The valence-band top is the perfect cell's highest level, moved by r²SCAN's step from its k-point to the true top, and the gap of 6.4 eV is DD-RSH-CAM's by our DFT code. DD-RSH-CAM's share of exact exchange falls from 100% at short range to 22% at long range, which is the inverse of the crystal's electronic permittivity, and is half way between at 0.3 Å.", "As the Fermi level rises through the gap, the defect's charge goes from +4 to +2, then +1, then −1, then −2. (+4/+2) lies 2.75 eV above the valence-band top and 3.68 eV below the conduction-band bottom. It takes more than one electron at once, but there the charge +3 lies 0.08 eV higher, so near that a negative U isn't shown. (+2/+1) lies 3.40 eV above the valence-band top and 3.02 eV below the conduction-band bottom. (+1/−1) lies 3.48 eV above the valence-band top and 2.95 eV below the conduction-band bottom. It takes more than one electron at once, but there the charge 0 lies 0.00 eV higher, so near that a negative U isn't shown. (−1/−2) lies 3.86 eV above the valence-band top and 2.57 eV below the conduction-band bottom.", "Counting from the valence-band top, the study from r²SCAN's energies, in HSE06's gap of 5.2 eV, has (+4/+3) at 1.89 eV; (+3/+2) at 1.96 eV; (+2/+1) at 2.50 eV; (+1/0) at 2.53 eV; (0/−1) at 2.55 eV; (−1/−2) at 2.94 eV. That puts (+4/+3) 3.34 eV, (+3/+2) 3.27 eV, (+2/+1) 2.73 eV, (+1/0) 2.70 eV, (0/−1) 2.68 eV and (−1/−2) 2.29 eV below HSE06's conduction-band bottom.", "At a charge of −2, it has 6 Sc at 2.22 to 2.38 Å, where O had 6 Sc at 2.26 to 2.57 Å. At a charge of −1, with one unpaired electron and 56% of the atoms' spin on one C, it has 6 Sc at 2.26 to 2.46 Å, where O had 6 Sc at 2.26 to 2.57 Å. At a charge of +1, with one unpaired electron and 67% of the atoms' spin on one C and one O, it has 1 O at 1.38 Å and 6 Sc at 2.40 to 2.62 Å, where O had 6 Sc at 2.26 to 2.57 Å, and lies 0.3 Å off the site, and one O atom has moved 1.2 Å towards the defect's site. At a charge of +2, with two unpaired electrons and 71% of the atoms' spin on one C and one O, it has 1 O at 1.30 Å and 4 Sc at 2.42 to 2.62 Å, where O had 6 Sc at 2.26 to 2.57 Å (of which 2 Sc are now 2.56 Å away), and one O atom has moved 1.4 Å towards the defect's site. At a charge of +4, it has 2 O at 1.28 to 1.35 Å and 3 Sc at 2.22 to 2.45 Å, where O had 6 Sc at 2.26 to 2.57 Å (of which 3 Sc are now 2.84 to 3.37 Å away), and lies 0.9 Å off the site, and one O atom has moved 1.8 Å towards the defect's site.", "At a charge of +3, DD-RSH-CAM leaves a force of 1.7 eV/Å, net of any in the perfect cell, on an atom of a localised state that misses being stable by 0.08 eV, so that state might gain up to some tenths of an eV by relaxing.", "No charge more positive than +4 was calculated, though it may reach one, so a level may be missing. Each charge's spin was chosen at a k-point that splits degenerate levels, and in PBEsol unless another came close there, so a higher one may be the true one. Only the nearest neighbours are listed, so longer bonds may be left out.", "The remaining notes are on the crystal's structure and ground state.", "The crystal lies 66 meV per atom above another structure of this formula, a measured one (COD 4501808) in space group Ia-3."]}, "run_times": {"this_property": ["Our DFT code, r²SCAN DFPT permittivity and Born charges with their ground state (15 atoms, 60 k-points, further k-points of its own for the field's response): 8 s on 16 vCPUs (AMD EPYC).", "Our DFT code, RPA@r²SCAN dielectric matrix at one q-point with its ground state (15 atoms, 3 k-points, 693 empty bands, 150 eV screening cutoff): 7 s on 16 vCPUs (AMD EPYC).", "Our DFT code, DD-RSH-CAM single point (15 atoms, 36 k-points): 35 s on 16 vCPUs (Intel Xeon).", "Our DFT code, DD-RSH-CAM's screened stand-in single point with band energies (15 atoms, 36 k-points, bands at 4 k-points): 47 s on 16 vCPUs (Intel Xeon).", "Our DFT code, r²SCAN single point (15 atoms, 60 k-points): 5 s on 4 vCPUs (Intel Xeon 6975P-C).", "Our DFT code, HSE06 single point with band energies (15 atoms, 36 k-points, bands at 4 k-points): 59 s on 16 vCPUs (AMD EPYC).", "Our DFT code, r²SCAN single point with band energies (15 atoms, 144 k-points, bands at 4 k-points): 13 s on 4 vCPUs (Intel Xeon 6975P-C).", "Our DFT code, r²SCAN DFPT Γ-point phonons, permittivity and Born charges with their ground state (15 atoms, 60 k-points, further k-points of its own for the field's response): 23 s on 16 vCPUs (AMD EPYC).", "pydefect, finite-size charge corrections, 46 runs: 2 to 4 s each on 4 vCPUs, summing to 1.7 min.", "Its runs, timed or not, include those on the perfect crystal, and the semilocal search for the defect's structures."]}}